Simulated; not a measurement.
{"formula": "Cm6ReO12", "space_group": "R-3", "property": "refractive index and optical absorption", "method": {"name": "r²SCAN by independent particles, moved to HSE06's gap, without excitons, local fields, phonons or spin–orbit coupling", "program": "dft", "known_error": "We have no test on magnets, and in our tests on 54 other crystals with direct gaps over 1.2 eV, it missed the refractive index measured below the gap by 3% on average."}, "notes": ["Spin–orbit coupling, which is left out, may change the gap and this spectrum.", "The onsets share the error of HSE06's gap. We have no test on such magnets, and in our tests on four magnetic dioxides of actinides HSE06 missed the measured gap by 0.3 eV on average.", "The remaining notes are on the crystal's structure and ground state.", "Nearly all the compounds of Cm from which the hull is built are copies of like elements' compounds, so a missing competing phase is likelier than usual.", "The magnetic orders were compared without spin–orbit coupling, which is strong on Re, and can change which is lowest.", "r²SCAN can choose the wrong magnetic order, or give one to a crystal that really has none."], "caution": "Some of these results are doubtful; see the notes after them.", "structure": {"cell": {"a": 10.062, "c": 9.592}, "sites": [["Cm", "18f", 0.0463, 0.2566, 0.6462], ["Re", "3a", 0, 0, 0], ["O", "18f", 0.0367, 0.2243, 0.4019], ["O", "18f", 0.0387, 0.1792, 0.8916]], "relaxed_in": "r²SCAN", "starting_structure": "a guess, made by putting other elements into another crystal's structure, with its cell estimated from like compounds, by learned potentials and a fit to DFT's volumes"}, "values": {"refractive_index_at_long_wavelengths": 2.27, "electronic_permittivity": 5.15, "refractive_index_at_589_nm": 2.38, "refractive_index_at_589_nm_by_polarisation": {"across c": 2.39, "along c": 2.36}, "birefringence_at_long_wavelengths": 0.069, "birefringence_at_589_nm": 0.188, "abbe_number": null, "onset_of_direct_absorption_at_1_per_μm_eV": 1.88, "onset_above_band_gap_eV": 0.05, "onset_of_direct_absorption_at_10_per_μm_eV": 3.05, "direct_absorption_at_589_nm_per_μm": 0, "efficiency_of_an_ideal_solar_cell_0.5_μm_thick_by_direct_absorption_percent": 17.5}, "ground_state": {"method": "r²SCAN", "program": "dft", "energy_above_hull_meV_per_atom": 5, "magnetic_order": "antiferromagnetic"}, "notes_on_the_results": {"notes": ["Every transition is moved up by 1.19 eV, which makes the least direct gap 1.88 eV, as in HSE06. The band gap in HSE06 is 1.84 eV, and without phonons nothing is absorbed between the two.", "The transition across r²SCAN's least direct gap is forbidden or nearly so: its Kane energy 2|p|²/m is under 0.01 eV. No transition at that point up to 3.0 eV higher has a mean Kane energy of 1 eV.", "Some polarisation reaches 1 per μm at 1.88 eV, and each has done so by 2.28 eV. But they don't all reach it at once until 2.61 eV.", "Up to 9 eV, the mean ε₂, smoothed by 0.1 eV, has peaks of 2.4 at 3.5 eV and 4.9 at 5.5 eV.", "The mean index rises by 0.0492 from 656 to 486 nm, for an Abbe number of 28.0, which doesn't count, since the crystal absorbs at or near those wavelengths.", "Sunlight (AM1.5G) offers 18.6 mA/cm² above the band gap of 1.84 eV, of which a film 500 nm thick on a mirror, with no reflection at its front, absorbs 12.5. With only the radiative loss of a perfect absorber with that gap, a film's efficiency would be 17.5%. That is as uncertain as the absorption near the edge.", "The shift exceeds the gap that it corrects, so the strength of the absorption near the edge is uncertain. Where that absorption is strong, the index is uncertain too, even at long wavelengths. In a magnet one shift for all transitions is crude, and those within an ion's own shell, which colour many such crystals, are missing. Its magnetic order, with its orbitals, has less symmetry than the given structure, and so adds to any difference between polarisations. Domains, or warmth, would average that part out. With Cm, spin–orbit coupling could lower the edge by anything from almost nothing to about 1.2 eV, and no value from this spectrum is corrected for that. If p, d or f levels of Cm and Re form a band edge, spin–orbit coupling mixes them, which can brighten a weak or forbidden transition, though not one that parity forbids, and can shrink the spread between polarisations. r²SCAN misplaces the f levels of Cm, so the transitions from or to them are unreliable.", "The order of its spins splits polarisations that the given structure makes alike, so the spread of the onsets is unsure, and the birefringence may owe something to that order.", "The remaining notes are on the crystal's structure and ground state.", "In its magnetic order, a distortion strains the crystal by up to 0.7% and shifts atoms by up to 0.07 Å, which is averaged out in the structure that is given.", "The ground state's band edges weren't searched for again with spin–orbit coupling, so its gap with that may be too wide.", "Without a U, the gap in r²SCAN of a compound with moments on an open d shell can be several times too narrow."]}, "run_times": {"this_property": ["HSE06 single point with band energies (38 atoms, 18 k-points, bands at 7 k-points, spin-polarised): 21 min on 32 vCPUs (Intel Xeon).", "r²SCAN single point with independent-particle optics, 2 runs (38 atoms, 80 k-points, spin-polarised): 11 min (1 k-point for the optics, 203 empty bands) and 99 min (272 empty bands, k·p interpolation between the k-points) on 16 vCPUs (Intel Xeon).", "Together these used 41 vCPU-hours."]}}